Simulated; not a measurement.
{"formula": "Cs2HgCl4", "space_group": "Pnma", "property": "the elastic constants, and the bulk, shear and Young's moduli", "method": {"name": "small strains, starting from the crystal as relaxed in r²SCAN+D3", "program": "our DFT code", "run_in": "r²SCAN+D3", "as_run": ["Our DFT code strained the relaxed crystal, in r²SCAN+D3."], "by_quantity": ["bulk modulus: r²SCAN+D3, Hill's mean"], "in_general": "The cell is strained slightly along each independent direction, its atoms are relaxed, and the elastic constants are read from the stresses, in the ground state's own method and magnetic order. The moduli are Hill's means for a dense polycrystal at 0 K. They say how a perfect crystal gives at first, and nothing of when it yields or breaks. Our DFT code, VASP or ABINIT gives the forces and stresses, and our own scripts fit the constants to them. Outside our DFT code they also relax the atoms, and they correct VASP's stress for its cutoff."}, "notes": ["Our DFT code strained the relaxed crystal, in r²SCAN+D3."], "caution": "Some of these results are doubtful; see the notes after them.", "structure": {"cell": {"a": 9.897, "b": 7.476, "c": 13.33}, "sites": [["Cs", "4c", 0.0182, 0.25, 0.174], ["Cs", "4c", 0.3847, 0.25, 0.9184], ["Hg", "4c", 0.2881, 0.25, 0.5764], ["Cl", "4c", 0.0354, 0.25, 0.9073], ["Cl", "4c", 0.1791, 0.25, 0.4046], ["Cl", "8d", 0.1734, 0.5153, 0.6534]], "relaxed_in": "r²SCAN+D3", "starting_structure": "a calculated one from the Materials Project"}, "values": {"bulk_modulus_in_GPa": 12, "shear_modulus_in_GPa": 4, "Young's_modulus_in_GPa": 10}, "notes_on_the_results": {"notes": ["Elastic constants in GPa (atoms relaxed under strains of about 1%, x along a and y in the plane of a and b): C₁₁ = 35.4, C₁₂ = 8.6, C₁₃ = 7.2, C₂₂ = 20.5, C₂₃ = 7.8, C₃₃ = 13.2, C₄₄ = 1.8, C₅₅ = 4.8, C₆₆ = 1.4.", "A polycrystal, by Hill's mean: bulk modulus 12.0 GPa, shear modulus 3.7 GPa, Young's modulus 10.0 GPa, Poisson's ratio 0.36. The crystal is so anisotropic that the mean is only a rough guide, since Reuss's and Voigt's bounds put the shear modulus between 2.7 and 4.6 GPa."]}, "run_times": {"this_calculation": ["Our DFT code, r²SCAN+D3 relaxation in a fixed cell for the elastic constants, 7 runs (28 atoms, 24 k-points): from 18 s (1 step) to 91 s (5 steps) on 16 vCPUs, summing to 4.5 min."]}}